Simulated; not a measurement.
{"formula": "Cu2SiSe2S", "space_group": "Cmc2_1", "property": "quasiparticle band gap", "method": {"name": "G₀W₀ from r²SCAN with the DFT code's correction for the incomplete basis, without phonons or spin–orbit coupling, but for the values that name the coupling", "program": "The DFT code, with the basis correction from", "known_error": "In our tests on 40 compounds of Cu, G₀W₀ from r²SCAN with the basis correction and the self-energy's diagonal alone missed 26 measured band gaps by 0.3 eV on average (by 14% in the median) and by 0.8 at worst, and was too wide in 6 and too narrow in 20. It lay from 0.19 eV below to 0.78 eV above the 14 measured optical gaps, which excitons can lower, and differed from them by 7% in the median. Spin–orbit coupling was included in those tests."}, "notes": ["For the gap with spin–orbit coupling, each band edge is moved as the coupling moves it in r²SCAN.", "Coordinates of k are in the reciprocal axes of the conventional cell."], "caution": "The crystal's structure or ground state is in some doubt; see the notes after the results.", "values": {"band_gap_eV": 1.88, "gap_type": "indirect", "valence_top_at": "near k = (1, 0.27, 0)", "conduction_bottom_at": "Γ", "least_direct_gap_eV": 2.05, "least_direct_gap_at": "Γ", "numerical_error_eV": 0.25, "quasiparticle_weight_at_valence_top": 0.72, "quasiparticle_weight_at_conduction_bottom": 0.78, "gap_between_the_same_states_in_r²SCAN_eV": 1.11, "gap_between_the_same_states_with_bare_exchange_eV": 10.0, "band_gap_with_spin_orbit_eV": 1.87, "least_direct_gap_with_spin_orbit_eV": 2.03}, "structure": {"cell": {"a": 11.426, "b": 6.575, "c": 6.225}, "sites": [["Cu", "8b", 0.1508, 0.1731, 0], ["Si", "4a", 0, 0.3394, 0.4855], ["Se", "8b", 0.1636, 0.1768, 0.3826], ["S", "4a", 0, 0.3485, 0.8521]], "relaxed_in": "r²SCAN", "starting_structure": "a calculated one, made by putting other elements into a structure from the Materials Project or the Crystallography Open Database and relaxing it with the learned potential PET-OMat"}, "ground_state": {"method": "r²SCAN", "program": "dft", "energy_above_hull_meV_per_atom": 32, "band_gap_eV": 1.11, "magnetic_order": "none"}, "notes_on_the_results": {"notes": ["On 64 k-points, with the screening and the empty bands cut off at 100 eV, G₀W₀'s gap is an unconverged 1.50 eV between the final edge states. Extrapolating the mesh, from 32 and 64 points, changes that by +0.01 eV. The DFT code's own correction for the incomplete basis, taken from two further runs on that finer mesh, one without it and one with it and with the program's own choice of bands and screening cutoff, changes it by +0.37 eV. An edge lies between the mesh's points, where the correction is interpolated. The numerical error is about ±0.25 eV, mostly from the basis. The basis's share of that error isn't measured for this crystal, but is taken as 40% of the correction, and at least 0.25 eV.", "The compact d levels of Cu converge very slowly with the basis in GW, so where they form a band edge, the gap rests on the DFT code's correction for that basis, and may be off by a few tenths of an eV.", "Spin–orbit coupling changes r²SCAN's gap by under 0.02 eV.", "As is usual, this G₀W₀ takes only the self-energy's diagonal, and linearises the quasiparticle equation. The weights Z are from the runs without the basis correction.", "The DFT code gives the quasiparticle levels and their correction for the basis, and our own scripts extrapolate them in k-points and interpolate them onto a denser mesh of k-points.", "The remaining notes are on the crystal's structure and ground state.", "Another structure of this formula, one from our own calculations in space group Cc, lies 22 meV per atom below the crystal."]}, "run_times": {"this_property": ["G₀W₀@r²SCAN quasiparticle energies with their ground state, 2 runs (12 atoms, 611 bands, 100 eV screening cutoff): 27 s (32 k-points) and 61 s (64 k-points) on 16 vCPUs (AMD EPYC).", "r²SCAN single point with band energies, 2 runs (12 atoms, 48 k-points): 11 s (bands at 2 k-points) and 14 s (bands at 13 k-points) on 4 vCPUs (AMD EPYC).", "G₀W₀@r²SCAN quasiparticle energies without the basis correction, with their ground state (12 atoms, 64 k-points, 611 bands, 100 eV screening cutoff): 11 min on 4 vCPUs (Intel Xeon).", "G₀W₀@r²SCAN quasiparticle energies with the basis correction, with their ground state (12 atoms, 64 k-points, 398 bands, 100 eV screening cutoff): 7.0 min on 4 vCPUs (Intel Xeon).", "r²SCAN+SOC single point with band energies (12 atoms, 48 k-points, with a search for the band edges over many further k-points): 19 s on 16 vCPUs (AMD EPYC).", "Together these used 1.7 vCPU-hours."]}}